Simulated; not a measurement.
{"formula": "Pd(O2)F2", "space_group": "P-1", "property": "one free layer's structure and bands, and the energy to peel it off the crystal", "method": {"name": "r²SCAN+rVV10, with HSE06 for the gap that is marked so", "program": "dft", "known_error": "In our tests its exfoliation energies lay within the wide scatter of measurements for three crystals and 35% under the one measurement for a fourth, the gaps of 11 monolayers were on average a fifth narrower than tunnelling spectra give on a substrate (which itself narrows them), and the ionisation energies of three dichalcogenides were within 0.15 eV of the usual values on a substrate, so that with the narrow gaps their affinities came out 0.4 to 0.6 eV too large, while wide-gap BN's ionisation energy was 1.5 eV too small. Those tests were all without HSE06."}, "notes": ["Here k is in the reciprocal vectors of the layer's cell.", "The layer's values leave out spin–orbit coupling.", "The shortest contact between the crystal's layers is O–F.", "The layer was relaxed with about 14 Å of vacuum between its images, keeping its symmetry, and wasn't tested for distortions or unstable vibrations. Its cell is converged to about 0.3% by its stress, with any steps made between relaxations in fixed cells.", "The space group and the ground state are the bulk crystal's, as are the sizes of the errors in the later notes, though their warnings about the method hold for the layer too.", "The remaining notes are on the crystal's structure and ground state.", "In our tests on compounds of Rh, Ir, Pd, Pt or Au with oxygen or a halogen, the gap in r²SCAN+rVV10 was typically 30 to 50% narrower than HSE06's, which may itself be too wide."], "caution": "Some of these results are doubtful; see the notes after them.", "values": {"exfoliation_energy_meV_per_Å2": 18.6, "exfoliation_energy_meV_per_atom": 53, "layer_band_gap_eV": 1.4, "layer_gap_is_direct": true, "layer_valence_top_at": "a point near k = (0.17, −0.12)", "layer_conduction_bottom_at": "a point near k = (0.17, −0.12)", "layer_band_gap_hse06_eV": 2.38, "layer_ionisation_energy_eV": 7.73, "layer_electron_affinity_eV": 6.34, "layer_magnetic_order": "none", "layer_thickness_between_outermost_nuclei_Å": 2.72, "layer_strain_when_freed_percent": {"least": -1.0, "greatest": -0.7}, "layer_spacing_in_the_crystal_Å": 4.32, "shortest_contact_between_layers_Å": 2.78}, "structure": {"free_layer": {"layer_group_in_its_standard_setting": "p-1", "cell": {"a": 5.336, "b": 5.581, "gamma": 110.52}, "columns": ["element", "x", "y", "height_Å"], "atoms": [["Pd", 0.1939, 0.8443, -0.077], ["Pd", 0.8061, 0.1557, 0.077], ["O", 0.9651, 0.5958, -1.361], ["O", 0.7486, 0.4433, -0.841], ["O", 0.2514, 0.5567, 0.841], ["O", 0.0349, 0.4042, 1.361], ["F", 0.5239, 0.8843, -1.129], ["F", 0.1211, 0.1516, -0.993], ["F", 0.8789, 0.8484, 0.993], ["F", 0.4761, 0.1157, 1.129]], "relaxed_in": "r²SCAN+rVV10"}, "bulk_crystal": {"cell": {"a": 4.662, "b": 5.379, "c": 5.635, "alpha": 69.4, "beta": 87.44, "gamma": 68.46}, "sites": [["Pd", "2i", 0.0191, 0.1865, 0.1576], ["O", "2i", 0.1835, 0.6844, 0.5704], ["O", "2i", 0.3113, 0.8507, 0.4297], ["F", "2i", 0.2237, 0.0444, 0.8658], ["F", "2i", 0.2573, 0.4346, 0.1363]], "relaxed_in": "r²SCAN+rVV10", "starting_structure": "a calculated one from the Alexandria database"}}, "ground_state": {"method": "r²SCAN+rVV10", "program": "dft", "energy_above_hull_meV_per_atom": 39, "magnetic_order": "none"}, "notes_on_the_results": {"notes": ["Where the edges lie is less sure than the gap, since other valleys may come close.", "In HSE06, by the DFT code, at the same positions and without spin–orbit coupling, the layer's gap is 2.38 eV, direct or nearly so. The crystal's gap in HSE06 is 2.16 eV."]}, "run_times": {"this_property": ["r²SCAN+rVV10 single point, 10 runs (10 atoms): from 10 s to 14 s (both of those: 140 k-points) on 4 vCPUs (AMD EPYC), summing to 2.0 min.", "r²SCAN+rVV10 relaxation in a fixed cell, 5 runs (10 atoms, 20 k-points, cell with vacuum): from 8 s (6 steps) to 11 s (5 steps) on 16 vCPUs (AMD EPYC), summing to 48 s.", "r²SCAN+rVV10 single point with band energies, 3 runs (10 atoms, 20 k-points, cell with vacuum): from 9 s (bands at 34 k-points) to 12 s (bands at 45 k-points) on 16 vCPUs (AMD EPYC), summing to 31 s.", "HSE06 single point with band energies (10 atoms, 30 k-points, bands at 4 k-points): 24 s on 32 vCPUs (AMD EPYC).", "HSE06 single point with band energies (10 atoms, 140 k-points, bands at 4 k-points): 24 s on 16 vCPUs (AMD EPYC).", "Together these used 48 vCPU-minutes."]}}